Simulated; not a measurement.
{"formula": "SrCl2·2H2O", "space_group": "C2/c", "property": "effective masses", "method": {"name": "r²SCAN+rVV10 without spin–orbit coupling or phonons, as the bare bands' conductivity masses, averaged over each edge's carriers at 300 K", "program": "The DFT code and BoltzTraP2 26.3.1", "known_error": "In our tests against HSE06 with spin–orbit coupling, r²SCAN's mean masses were 8% off for the electrons of 12 semiconductors and 13% off for the holes of nine, which were mostly too light."}, "notes": ["The layers lie in the bc plane.", "A carrier's mass is the harmonic mean over directions.", "The distance to the next band is the least at one k-point, among the states within 0.1 eV of the edge.", "The remaining notes are on the crystal's structure and ground state.", "The gap in r²SCAN+rVV10 is typically 20 to 30% too narrow, by our tests."], "values": {"electron_mass_mₑ": 0.41, "electron_masses_by_direction_mₑ": {"at 5° from a": 0.4, "at 5° from the normal to the ab plane": 0.41, "along b": 0.42}, "electron_mass_within_layers_mₑ": 0.42, "electron_density_of_states_mass_mₑ": 0.41, "effective_density_of_conduction_states_at_300_K_per_cm3": 6.5e+18, "conduction_bottom_at": "Γ", "distance_to_the_next_conduction_band_eV": 1.55, "hole_mass_mₑ": 2.2, "hole_masses_by_direction_mₑ": {"at 9° from c": 0.85, "at 9° from the normal to the bc plane": 7.9, "along b": 13}, "hole_mass_within_layers_mₑ": 1.6, "hole_density_of_states_mass_mₑ": 3.5, "effective_density_of_valence_states_at_300_K_per_cm3": 1.6e+20, "valence_top_at": "Γ", "distance_to_the_next_valence_band_eV": 0.19}, "structure": {"cell": {"a": 11.596, "b": 6.359, "c": 6.633, "beta": 106.23}, "sites": [["Sr", "4e", 0, 0.2391, 0.25], ["O", "8f", 0.1094, 0.0837, 0.9734], ["H", "8f", 0.1222, 0.1966, 0.8799], ["H", "8f", 0.1904, 0.0466, 0.057], ["Cl", "8f", 0.1477, 0.4068, 0.6564]], "relaxed_in": "r²SCAN+rVV10", "starting_structure": "a measured one, of the deuterated compound, from the Crystallography Open Database"}, "ground_state": {"method": "r²SCAN+rVV10", "program": "dft", "energy_above_hull_meV_per_atom": 0, "magnetic_order": "none"}, "run_times": {"this_property": ["r²SCAN+rVV10 single point with band energies, 5 runs (18 atoms, 48 k-points): from 8 s (bands at 72 k-points) to 18 s (bands at 320 k-points) on 16 vCPUs (AMD EPYC), summing to 56 s.", "BoltzTraP2, band interpolation and Boltzmann transport (18 atoms, 5 bands, 590 irreducible k-points): 9 s on 4 vCPUs (AMD EPYC).", "Together these used 16 vCPU-minutes."]}}